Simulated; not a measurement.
{"formula": "PuRhH5", "space_group": "Immm", "property": "relaxed structure and formation energy", "method": {"name": "r²SCAN", "program": "dft", "known_error": "On compounds of Pa to Cm in our tests, with or without rVV10, it missed over 50 measured formation enthalpies by 0.07 to 0.08 eV per atom and 147 volumes by 2.2% on average."}, "notes": ["A learned potential took the relaxation's first steps, and DFT finished it. No distortion of lower symmetry was looked for, except any that an order of spins or orbitals brings, so the crystal may be unstable against one.", "The values with spin–orbit coupling rest on a further run, with no atom moved and the spins started along c. All the others leave it out. With Pa to Cm we haven't tested the coupling's effect on the formation energy against measurement, and it can differ much between functionals and between programs.", "The hull is built from a list of measured and predicted phases of these elements, in the same method. Most of those were relaxed by a learned potential and then loosely by DFT, which in a few left the potential's cell as it was.", "In our tests the cohesive energies of 22 transition metals missed by 0.4 eV per atom on average, and a compound carries its elements' errors in proportion.", "In our tests the cohesive energies of Th to Cm missed by up to 1 eV per atom.", "The density takes Pu's mass number as 244.", "The formation energy leaves out zero-point energy, which matters with so much hydrogen.", "A label such as H1 counts that element's sites, in the structure's order.", "Our list of phases has no other structure of this formula, so none was compared.", "A partly filled 5f shell has several states in r²SCAN, and a calculation can end in one that is up to 0.1 eV per atom above the lowest, with another gap and another ranking of the magnetic orders. In our tests, r²SCAN's volumes for metals with moments on plutonium ran from 6% too small to 10% too large.", "The moments on plutonium are the spins alone, without the orbital moment, which opposes the spin and is usually as large or larger. The real moments on plutonium, and their order, may be quite different, and in many such metals they vanish. With five 5f electrons plutonium's real moment is about 1 μB at most, and with six it is zero, so a larger spin here doesn't mean a larger real moment.", "Plutonium has no stable isotope, so this crystal is radioactive.", "DFT can miss strong correlation in the 5f bands of plutonium, so the real states at the Fermi level may be quite different.", "r²SCAN can give a metal moments that are too large, or that the real one lacks, and can choose the wrong order."], "caution": "Some of these results are doubtful; see the notes after them.", "values": {"formation_energy_eV_per_atom": -0.439, "energy_above_hull_meV_per_atom": 0, "cohesive_energy_eV_per_atom": 3.35, "band_gap_eV": 0.0, "states_at_fermi_level_per_eV_per_atom": null, "unenhanced_sommerfeld_coefficient_mJ_per_K2_per_mol_of_atoms": null, "density_g_per_cm3": 9.23, "volume_Å3_per_atom": 9.04, "magnetic_order": "ferromagnetic", "kind_of_order_is_decided_in_this_method": false, "net_moment_μB_per_formula_unit": 5.13, "formation_energy_with_spin_orbit_eV_per_atom": -0.426, "band_gap_with_spin_orbit_eV": 0.0, "states_at_fermi_level_with_spin_orbit_per_eV_per_atom": null, "dimensions_of_bonding": 3, "is_polar": false, "nearest_neighbours_Å": {"Rh–H": 1.66, "Pu–H": 2.42}, "neighbours": {"Pu": "14 H (2 at 2.42, 8 at 2.53 and 4 at 2.58 Å) and 4 Rh at 3.09 Å", "Rh": "6 H (4 at 1.66 and 2 at 1.92 Å) and 4 Pu at 3.09 Å [RhH₆ octahedron, uneven bonds, angles 85 to 95°]", "H1": "2 Rh at 1.92 Å (180° apart) and 2 Pu at 2.42 Å", "H2": "1 Rh at 1.66 Å and 3 Pu (2 at 2.53 and 1 at 2.58 Å)"}, "shortest_distances_of_other_pairs_Å": {"Pu–Pu": 3.85, "Rh–Rh": 3.85}, "lowest_mixture_of_other_formulas": [{"formula": "PuRhH6", "space_group": "R-3m", "share_of_atoms": 0.571, "formation_energy_eV_per_atom": -0.394, "structure_is_from": "Alexandria"}, {"formula": "PuRhH4", "space_group": "Cmcm", "share_of_atoms": 0.429, "formation_energy_eV_per_atom": -0.476, "structure_is_from": "Alexandria"}], "energy_above_that_mixture_meV_per_atom": -10}, "structure": {"cell": {"a": 3.849, "b": 4.84, "c": 6.797}, "sites": [["Pu", "2a", 0, 0, 0], ["Rh", "2c", 0.5, 0.5, 0], ["H", "2d", 0.5, 0, 0.5], ["H", "8l", 0, 0.2522, 0.3346]], "relaxed_in": "r²SCAN", "before_relaxation": {"source": "a calculated one from the Alexandria database", "left_out_as_compressed": true, "compared_with": "the relaxed cell, which is over 3% larger"}}, "notes_on_the_results": {"notes": ["Through its 14 H, Pu shares faces with 2 Pu and 4 Rh, edges with 8 Pu and 2 Rh, and corners with 2 Pu. Through its 6 H, Rh shares faces with 4 Pu, edges with 2 Pu, and corners with 2 Rh (Rh–H–Rh 180°).", "The formation energy is relative to distorted δ-Pu (not its usual form, antiferromagnetic in r²SCAN, unlike the real metal), fcc Rh and H₂ molecules.", "The relaxed crystal is itself among the listed phases, one from Alexandria.", "The magnetic order is undecided, since the lowest states are too close to rank with confidence.", "No value is given for the states at the Fermi level or the Sommerfeld coefficient, since the states vary too steeply with energy there for an average to describe them."]}, "run_times": {"relaxation_and_ground_state": ["The learned potential PET-OMat, first guess at the structure, which DFT may not use (7 atoms): 9 s on 4 vCPUs (Intel Xeon).", "r²SCAN single point, 5 runs (7 atoms, spin-polarised): from 16 s (144 k-points) to 41 s (720 k-points, light settings) on 4 vCPUs (Intel Xeon), summing to 2.8 min.", "r²SCAN single point, 10 runs (spin-polarised): from 6 s (14 atoms, 360 k-points, light settings) to 43 s (14 atoms, 720 k-points) on 16 vCPUs, summing to 4.4 min.", "r²SCAN relaxation, 4 runs (spin-polarised): from 52 s (7 atoms, 600 k-points, 8 steps) to 3.0 min (14 atoms, 720 k-points, 6 steps) on 16 vCPUs, summing to 6.1 min.", "r²SCAN single point with band energies (7 atoms, 1,440 k-points, bands at 514 k-points, spin-polarised): 24 s on 16 vCPUs (Intel Xeon).", "r²SCAN single point with density of states (7 atoms, 360 k-points, 2,880-point k-mesh for the density of states, spin-polarised): 11 s on 16 vCPUs (Intel Xeon).", "r²SCAN+SOC single point with density of states (7 atoms, 360 k-points, 2,880-point k-mesh for the density of states): 48 s on 16 vCPUs (Intel Xeon).", "Together these used 3.4 vCPU-hours."]}}